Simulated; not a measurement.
{"material": "amorphous SiO₂/largely crystalline HfO₂ with an oxide layer of 75% Li and 25% Y", "family": "dipole layers between amorphous silica and largely crystalline hafnia", "design": {"dopant": "Y", "codopant": "Li", "share": 75}, "added_cations_1e14_per_cm2": {"Li": 5.44, "Y": 1.81}, "method": "Learned potentials made this structure. NEP89 quenched the two films, and PET-MAD relaxed them, and then, with every mass set to 25 u, melted the middle of the stack at 5000 K, held it at 3200 K for 4.5 ps, cooled it to 1400 K in 9 ps and then to 100 K, and relaxed it. r²SCAN at 500 eV (PAW, Γ point, dipole correction) then relaxed it for up to 12 steps, towards 0.12 eV/Å. Atoms tagged 0 stayed where the potentials put them, and those tagged 2 moved as one body. The undoped stacks' and crystalline oxides' values were calculated beforehand in the DFT code, with the same PAW files. A threshold shift is the vacuum step of a blank, which is the same stack with a layer of HfO₂, less this stack's.", "check_against_measurements": "This method missed its check: for six elements, differences between mean shifts were 0.32 V off, where 0.25 was allowed and predicting no change gives 0.44. That supports a large change's direction, and not its size. The other quantities are unchecked. No measured shift was compared for Li. Measured with Y alone, in other stacks: −0.14 V for 0.1 nm of its oxide, and −0.22 V for 0.7 nm (Zheng et al., IEEE Transactions on Electron Devices, 2022).", "limits": "There is no silicon channel, gate metal or fixed charge, and the layer was put at the interface by hand. The potentials have no explicit long-range electrostatics. PET-MAD's energies favour large dipoles more than r²SCAN's do, so it probably exaggerates differences between layers. The slab's free faces can set its gap. The melt's height is fixed by an assumed volume for each oxide, which the added thickness mostly repeats.", "note": "This is one small glass. Its step scatters from glass to glass by 0.6 to 1.2 V, depending on the layer, so only the mean of many is a prediction. A state's shares are as the DFT code divides it among the atoms, and another division would give other shares.", "zero_of_the_shifts": "The blank only adds HfO₂ to HfO₂, which should shift nothing, yet its vacuum step lies 0.26 ± 0.05 V from that of the stack with no layer, for an unknown cause. So the zero of these shifts is unsure by about that much, and those from the blank were mostly more negative than the measured ones.", "threshold_shift_of_all_cells_V": {"mean": -0.751, "standard_error": 0.082, "cells": 127, "mean_from_the_stack_with_no_layer": -0.49}, "r2SCAN": {"vacuum_step_hafnia_less_silica_eV": -1.694, "slab_gap_eV": 3.54, "highest_filled_state_shares": {"Si": 0.04, "O": 0.94, "Hf": 0.0, "Li": 0.02, "Y": 0.0}, "lowest_empty_state_shares": {"Si": 0.0, "O": 0.39, "Hf": 0.6, "Li": 0.0, "Y": 0.01}, "threshold_shift_V": -0.09, "largest_force_left_eV_per_angstrom": 0.085, "dopants": {"Li": {"effective_coordination_number": 3.04, "oxygen_bond_angstrom": 1.956, "share_of_its_oxygens_on_Si": 0.69, "share_of_its_oxygens_on_Hf": 0.44}, "Y": {"effective_coordination_number": 5.19, "oxygen_bond_angstrom": 2.253, "share_of_its_oxygens_on_Si": 0.25, "share_of_its_oxygens_on_Hf": 0.83}}, "Si_O_Si_bridges": 43, "oxygens_on_one_Si": 10, "O_O_bonds": 0}, "structure_from_the_learned_potentials": {"cell_angstrom": [10.5, 10.5, 28.0], "elements": "Si Si Si O O Si O Si O O O O O Si O Si O Si O O O Si O O Si O O O O O Si Si Si O Si Si O Si O O O O Si O Si O O O O O Si Si O O O Si Si O O O Si O O Si O O O O O O O O O O Hf O Hf Hf Hf O O Hf O O O O O O Hf Hf O Hf Hf O O Hf Hf O O Hf Hf Hf O O O Hf O Hf O Hf Hf O O O O O Hf O O Hf O O O O O O O O O O Hf O O O O O Hf O O Hf O O O Hf Li O O O O O Y Li Li O Y Li Li Li", "tags": "01111111100001010101110111110010001100111110011111000000000100001001011121112222112112211221212212122121211122121112112211112121121122212122222111111111111111", "positions_angstrom": [[6.223, 4.49, 6.623], [5.625, 4.354, 9.571], [7.09, 2.17, 11.253], [3.808, 2.056, 13.014], [7.944, 6.98, 11.624], [9.641, 3.458, 11.723], [9.672, 3.324, 10.102], [9.477, 6.597, 12.038], [8.088, 3.126, 12.063], [4.187, 0.811, 5.972], [7.568, 8.087, 6.074], [6.368, 3.982, 8.15], [7.666, 4.291, 5.875], [3.187, 5.144, 15.229], [9.73, 7.758, 7.555], [3.785, 0.754, 12.086], [4.166, 2.169, 8.166], [6.28, 9.993, 12.238], [9.373, 4.705, 7.809], [6.888, 8.797, 13.117], [2.316, 0.162, 12.524], [1.859, 9.121, 12.811], [4.89, 8.663, 6.427], [2.887, 8.87, 18.078], [6.708, 7.211, 12.685], [2.348, 7.039, 9.77], [5.213, 7.038, 12.015], [6.517, 9.559, 10.691], [3.679, 10.112, 8.266], [10.27, 10.38, 7.282], [7.288, 10.347, 9.471], [9.988, 9.17, 8.296], [6.169, 7.696, 6.883], [6.127, 0.39, 8.447], [3.743, 6.555, 12.553], [2.615, 5.405, 9.998], [9.416, 6.224, 5.525], [9.2, 7.764, 6.02], [7.842, 1.224, 10.16], [1.232, 4.736, 9.454], [6.881, 6.264, 13.945], [9.838, 5.028, 12.107], [1.071, 7.976, 10.171], [8.571, 9.499, 8.973], [10.389, 3.931, 8.822], [2.945, 5.476, 11.624], [5.885, 3.009, 10.545], [6.321, 5.629, 10.137], [0.185, 2.747, 12.666], [2.938, 7.933, 12.714], [9.216, 4.729, 6.179], [3.746, 9.859, 6.646], [6.428, 7.874, 8.506], [5.076, 3.48, 6.017], [2.205, 9.547, 6.105], [0.645, 10.102, 5.949], [0.906, 2.618, 6.28], [0.977, 9.071, 8.916], [0.717, 1.18, 5.477], [3.968, 4.743, 9.377], [3.995, 2.358, 6.546], [5.842, 6.102, 6.584], [2.51, 2.918, 6.154], [4.596, 0.791, 8.928], [4.144, 0.865, 10.504], [0.59, 2.769, 7.9], [10.373, 3.712, 5.603], [0.994, 8.91, 11.483], [10.183, 8.895, 5.254], [3.89, 5.909, 14.002], [4.73, 10.068, 12.688], [3.946, 3.733, 15.463], [9.925, 4.838, 20.924], [3.565, 9.84, 15.643], [5.488, 4.434, 16.821], [1.595, 5.016, 14.993], [1.176, 0.702, 21.217], [6.425, 8.611, 22.314], [2.921, 3.364, 22.316], [6.425, 10.085, 20.924], [6.746, 6.02, 16.794], [10.355, 0.944, 17.72], [6.424, 2.112, 20.731], [2.106, 4.049, 18.056], [6.378, 3.138, 15.469], [4.673, 2.068, 22.689], [1.175, 2.073, 22.689], [4.86, 3.386, 18.416], [6.384, 1.913, 18.663], [9.925, 3.366, 22.316], [2.926, 10.088, 20.93], [7.684, 9.807, 17.096], [6.422, 3.363, 22.316], [9.691, 6.986, 13.62], [1.175, 7.321, 22.69], [9.928, 8.615, 22.318], [8.299, 2.914, 16.132], [2.925, 2.115, 20.731], [8.055, 8.591, 18.688], [4.675, 0.701, 21.216], [4.672, 5.949, 21.209], [4.356, 10.099, 17.465], [6.428, 7.361, 20.727], [4.724, 6.297, 19.005], [8.171, 2.068, 22.687], [1.678, 9.296, 16.175], [8.031, 8.472, 15.745], [2.963, 2.43, 18.599], [8.176, 7.318, 22.683], [1.174, 5.954, 21.213], [6.575, 7.107, 18.578], [1.171, 4.515, 22.742], [10.36, 9.332, 17.67], [9.913, 2.982, 17.55], [1.042, 6.333, 19.01], [4.673, 4.509, 22.737], [8.315, 6.573, 15.305], [8.722, 0.94, 16.262], [9.931, 2.117, 20.732], [2.926, 8.613, 22.316], [1.635, 7.256, 16.547], [9.59, 6.546, 16.922], [1.157, 8.95, 14.246], [8.121, 0.845, 18.929], [8.173, 4.51, 22.738], [8.269, 6.107, 19.161], [9.927, 10.087, 20.929], [6.124, 0.722, 16.913], [7.309, 3.474, 17.795], [6.424, 4.835, 20.924], [9.813, 7.57, 18.604], [9.214, 4.48, 15.298], [4.676, 7.316, 22.683], [2.924, 7.364, 20.729], [9.936, 7.367, 20.73], [1.341, 1.124, 19.056], [8.174, 5.95, 21.212], [5.839, 8.74, 17.571], [2.922, 4.837, 20.927], [8.175, 0.699, 21.216], [4.677, 9.758, 22.741], [8.173, 9.759, 22.742], [1.177, 9.763, 22.746], [2.842, 6.873, 18.216], [7.63, 6.72, 9.43], [6.677, 1.068, 12.435], [4.657, 0.813, 19.152], [1.027, 0.691, 16.23], [10.266, 7.051, 10.627], [3.804, 5.84, 16.606], [0.471, 4.852, 16.921], [9.48, 3.457, 19.367], [1.676, 1.919, 13.102], [3.541, 1.49, 16.953], [4.631, 1.718, 15.035], [5.418, 7.257, 9.89], [0.881, 7.003, 14.652], [0.141, 4.33, 13.852]]}, "structure_after_r2SCAN": {"cell_angstrom": [10.5, 10.5, 28.0], "elements": "Si Si Si O O Si O Si O O O O O Si O Si O Si O O O Si O O Si O O O O O Si Si Si O Si Si O Si O O O O Si O Si O O O O O Si Si O O O Si Si O O O Si O O Si O O O O O O O O O O Hf O Hf Hf Hf O O Hf O O O O O O Hf Hf O Hf Hf O O Hf Hf O O Hf Hf Hf O O O Hf O Hf O Hf Hf O O O O O Hf O O Hf O O O O O O O O O O Hf O O O O O Hf O O Hf O O O Hf Li O O O O O Y Li Li O Y Li Li Li", "tags": "01111111100001010101110111110010001100111110011111000000000100001001011121112222112112211221212212122121211122121112112211112121121122212122222111111111111111", "positions_angstrom": [[6.223, 4.49, 6.623], [5.684, 4.379, 9.581], [7.146, 2.206, 11.26], [3.796, 2.13, 12.988], [8.051, 7.189, 11.506], [9.698, 3.524, 11.748], [9.712, 3.334, 10.128], [9.564, 6.699, 11.889], [8.174, 3.097, 12.109], [4.187, 0.811, 5.972], [7.568, 8.087, 6.074], [6.368, 3.982, 8.15], [7.666, 4.291, 5.875], [3.566, 5.373, 15.105], [9.73, 7.758, 7.555], [3.771, 0.849, 12.042], [4.166, 2.169, 8.166], [6.25, 10.066, 12.216], [9.373, 4.705, 7.809], [6.908, 8.911, 13.104], [2.282, 0.243, 12.312], [1.926, 9.196, 12.678], [4.89, 8.663, 6.427], [3.358, 9.179, 17.87], [6.825, 7.344, 12.59], [2.406, 7.043, 9.683], [5.349, 7.188, 11.864], [6.514, 9.624, 10.686], [3.679, 10.112, 8.266], [10.27, 10.38, 7.282], [7.3, 10.374, 9.464], [9.988, 9.17, 8.296], [6.169, 7.696, 6.883], [6.127, 0.39, 8.447], [3.889, 6.692, 12.413], [2.665, 5.415, 9.957], [9.416, 6.224, 5.525], [9.2, 7.764, 6.02], [7.87, 1.241, 10.17], [1.277, 4.72, 9.446], [7.146, 6.409, 13.836], [9.797, 5.116, 12.045], [1.115, 7.948, 10.098], [8.571, 9.499, 8.973], [10.389, 3.931, 8.822], [3.044, 5.568, 11.577], [5.949, 3.058, 10.575], [6.418, 5.635, 10.14], [0.286, 2.905, 12.714], [3.042, 8.04, 12.569], [9.216, 4.729, 6.179], [3.746, 9.859, 6.646], [6.428, 7.874, 8.506], [5.076, 3.48, 6.017], [2.205, 9.547, 6.105], [0.645, 10.102, 5.949], [0.906, 2.618, 6.28], [0.977, 9.071, 8.916], [0.717, 1.18, 5.477], [4.034, 4.762, 9.363], [3.995, 2.358, 6.546], [5.842, 6.102, 6.584], [2.51, 2.918, 6.154], [4.596, 0.791, 8.928], [4.18, 0.951, 10.481], [0.59, 2.769, 7.9], [10.373, 3.712, 5.603], [0.98, 8.821, 11.453], [10.183, 8.895, 5.254], [4.211, 6.136, 13.857], [4.7, 10.145, 12.63], [4.383, 3.991, 15.272], [10.433, 5.236, 20.678], [4.001, 10.147, 15.449], [5.974, 4.729, 16.539], [1.974, 5.237, 14.869], [1.684, 1.102, 20.971], [6.933, 9.01, 22.068], [3.429, 3.763, 22.071], [6.933, 10.484, 20.679], [7.199, 6.354, 16.6], [10.851, 1.272, 17.436], [6.933, 2.511, 20.486], [2.574, 4.412, 17.813], [6.83, 3.414, 15.194], [5.181, 2.467, 22.444], [1.683, 2.472, 22.444], [5.349, 3.719, 18.151], [6.871, 2.254, 18.41], [10.433, 3.765, 22.071], [3.434, 10.486, 20.685], [8.115, 10.137, 16.812], [6.93, 3.762, 22.07], [9.952, 7.184, 13.399], [1.683, 7.72, 22.444], [10.436, 9.014, 22.072], [8.747, 3.193, 15.827], [3.433, 2.514, 20.485], [8.563, 8.948, 18.389], [5.183, 1.1, 20.97], [5.181, 6.348, 20.964], [4.805, 10.42, 17.264], [6.936, 7.76, 20.482], [5.225, 6.661, 18.793], [8.679, 2.467, 22.442], [2.133, 9.573, 15.997], [8.419, 8.804, 15.463], [3.443, 2.798, 18.359], [8.684, 7.717, 22.437], [1.682, 6.353, 20.968], [7.059, 7.464, 18.343], [1.679, 4.914, 22.497], [10.932, 9.668, 17.46], [10.358, 3.277, 17.284], [1.508, 6.676, 18.786], [5.181, 4.908, 22.492], [8.664, 6.877, 15.105], [9.198, 1.222, 16.003], [10.439, 2.516, 20.487], [3.434, 9.012, 22.07], [2.143, 7.524, 16.348], [10.078, 6.972, 16.615], [1.371, 9.12, 14.176], [8.613, 1.218, 18.684], [8.681, 4.909, 22.493], [8.785, 6.476, 18.904], [10.435, 10.486, 20.684], [6.568, 1.056, 16.665], [7.782, 3.791, 17.49], [6.932, 5.234, 20.678], [10.312, 7.924, 18.35], [9.614, 4.828, 15.122], [5.184, 7.715, 22.437], [3.432, 7.763, 20.484], [10.444, 7.766, 20.485], [1.822, 1.504, 18.793], [8.682, 6.348, 20.966], [6.3, 9.075, 17.358], [3.43, 5.236, 20.682], [8.683, 1.098, 20.971], [5.185, 10.157, 22.495], [8.682, 10.158, 22.496], [1.685, 10.162, 22.501], [3.328, 7.169, 17.997], [7.68, 6.794, 9.432], [6.656, 1.142, 12.456], [5.153, 1.166, 18.915], [1.481, 1.004, 15.912], [10.313, 7.006, 10.437], [4.278, 6.1, 16.42], [0.856, 5.18, 16.761], [9.932, 3.756, 19.113], [1.65, 1.874, 13.332], [3.973, 1.791, 16.749], [5.018, 1.978, 14.797], [5.441, 7.219, 9.845], [1.171, 7.232, 14.569], [0.485, 4.613, 13.674]]}, "run_times": ["melt and quench of 2 cells with the learned potential PET-MAD, 64 runs (158 atoms): 1,985 to 5,179 s each on 4 vCPUs (AMD EPYC, Intel Xeon).", "r²SCAN relaxation, 127 runs (158 atoms): 90 to 595 s each on 16 vCPUs (AMD EPYC, Intel Xeon).", "HSE06 single point, 4 runs (158 atoms): 403 to 1,016 s each on 16 vCPUs (AMD EPYC, Intel Xeon)."]}